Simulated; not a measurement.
{"formula": "SrAlSiN3", "space_group": "P2_1", "property": "refractive index and optical absorption", "method": {"name": "r²SCAN by independent particles, moved to HSE06's gap, without excitons, local fields, phonons or spin–orbit coupling", "program": "dft", "known_error": "In our tests on 54 crystals with direct gaps over 1.2 eV, it missed the refractive index measured below the gap by 3% on average, while Abbe numbers were about a quarter too high, and absorption near the edge was often only half the measured."}, "notes": ["Coordinates of k are in the reciprocal axes of the conventional cell.", "The remaining notes are on the crystal's structure and ground state.", "The gap in r²SCAN is typically 20 to 30% too narrow, by our tests."], "values": {"refractive_index_at_long_wavelengths": 2.08, "electronic_permittivity": 4.31, "refractive_index_at_589_nm": 2.12, "refractive_index_at_589_nm_by_polarisation": {"at 55° from a": 2.09, "along b": 2.12, "at 26° from c": 2.16}, "birefringence_at_long_wavelengths": 0.055, "birefringence_at_589_nm": 0.064, "abbe_number": 34, "onset_of_direct_absorption_at_1_per_μm_eV": 5.19, "onset_above_band_gap_eV": 0.58, "onset_of_direct_absorption_at_10_per_μm_eV": 5.4, "direct_absorption_at_589_nm_per_μm": 0, "efficiency_of_an_ideal_solar_cell_0.5_μm_thick_by_direct_absorption_percent": 0.0}, "structure": {"cell": {"a": 5.692, "b": 5.16, "c": 5.725, "beta": 119.35}, "sites": [["Sr", "2a", 0.1835, 0, 0.1891], ["Al", "2a", 0.4737, 0.982, 0.8266], ["Si", "2a", 0.1708, 0.4875, 0.5277], ["N", "2a", 0.1386, 0.1572, 0.6033], ["N", "2a", 0.2831, 0.5005, 0.2996], ["N", "2a", 0.3825, 0.6331, 0.8354]], "relaxed_in": "r²SCAN", "starting_structure": "a calculated one from the Materials Project"}, "ground_state": {"method": "r²SCAN", "program": "dft", "energy_above_hull_meV_per_atom": 6, "magnetic_order": "none"}, "notes_on_the_results": {"notes": ["Every transition is moved up by 0.77 eV, which makes the least direct gap 4.75 eV, as in HSE06. The band gap in HSE06 is 4.61 eV, and without phonons nothing is absorbed between the two.", "The transition across r²SCAN's least direct gap, at a point near k = (0, 0.12, 0), is forbidden or nearly so: its Kane energy 2|p|²/m is under 0.01 eV. The first transition at that point whose mean Kane energy is 1 eV or more lies 0.67 eV higher.", "Direct absorption that is under 1 per μm, but can still matter in a thick piece, begins at the least direct gap of 4.75 eV.", "Some polarisation reaches 1 per μm at 5.13 eV, and at 5.31 eV all of them do, a spread of 0.18 eV. The first polarisation lies at 16° from c and the last at 48° from a, 87° apart.", "Up to 12 eV, the mean ε₂, smoothed, has a peak of 6.1 at 7.8 eV.", "The onsets share the error of HSE06's gap. In our tests on crystals other than halides to which it gave 4 to 6 eV, HSE06 missed 14 measured band gaps by 0.4 eV on average, nearly always too narrow, and 28 edges of absorption by as much, either way."]}, "run_times": {"this_property": ["HSE06 single point with band energies (12 atoms, 36 k-points, bands at 6 k-points): 14 s on 16 vCPUs (AMD EPYC).", "r²SCAN single point with independent-particle optics, 2 runs (12 atoms, 120 k-points): 19 s (1 k-point for the optics, 31 empty bands) and 3.1 min (44 empty bands) on 4 vCPUs (AMD EPYC).", "Together these used 18 vCPU-minutes."]}}